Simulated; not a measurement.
{"formula": "La6P5", "space_group": "C2/m", "property": "relaxed structure and formation energy", "method": {"name": "r²SCAN+rVV10", "program": "dft"}, "notes": ["A learned potential took the relaxation's first steps, and DFT finished it. No distortion of lower symmetry was looked for, except any that an order of spins or orbitals brings, so the crystal may be unstable against one.", "The hull is built from a list of measured and predicted phases of these elements, in the same method. Most of those were relaxed by a learned potential and then loosely by DFT, which in a few left the potential's cell as it was.", "The states at the Fermi level are averaged over about 0.1 eV.", "A label such as La1 counts that element's sites, in the structure's order.", "The formation energy is relative to double hcp La and black P (measured enthalpies usually start from red P or else from white P, which lies higher).", "Our list of phases has no other structure of this formula, so none was compared.", "r²SCAN+rVV10 can give a metal moments that are too large, or that the real one lacks, and can choose the wrong order."], "caution": "Some of these results are doubtful; see the notes after them.", "values": {"formation_energy_eV_per_atom": -1.663, "energy_above_hull_meV_per_atom": 0, "cohesive_energy_eV_per_atom": 5.58, "band_gap_eV": 0.0, "states_at_fermi_level_per_eV_per_atom": 0.41, "unenhanced_sommerfeld_coefficient_mJ_per_K2_per_mol_of_atoms": 0.98, "density_g_per_cm3": 5.04, "volume_Å3_per_atom": 29.6, "magnetic_order": "ferromagnetic", "kind_of_order_is_decided_in_this_method": false, "net_moment_μB_per_formula_unit": 1.06, "dimensions_of_bonding": 3, "is_polar": false, "nearest_neighbours_Å": {"La–P": 2.9}, "neighbours": {"La1": "5 P (1 at 2.90 and 4 at 3.00 Å) [LaP₅ square pyramid]", "La2": "5 P at 2.92 to 3.03 Å [LaP₅ square pyramid]", "P1": "6 La (2 at 2.90 and 4 at 3.02 Å)", "P2": "6 La (2 at 2.92, 2 at 3.00 and 2 at 3.03 Å)", "P3": "6 La (4 at 2.99 and 2 at 3.00 Å)"}, "lowest_mixture_of_other_formulas": [{"formula": "LaP", "space_group": "Fm-3m", "share_of_atoms": 0.909, "formation_energy_eV_per_atom": -1.819, "structure_is_from": "the Materials Project"}, {"formula": "La", "share_of_atoms": 0.091}], "energy_above_that_mixture_meV_per_atom": -9}, "structure": {"cell": {"a": 7.364, "b": 12.74, "c": 7.364, "beta": 109.51}, "sites": [["La", "4i", 0.2402, 0, 0.7585], ["La", "8j", 0.2421, 0.1727, 0.2449], ["P", "2a", 0, 0, 0], ["P", "4g", 0, 0.334, 0], ["P", "4h", 0, 0.1666, 0.5]], "relaxed_in": "r²SCAN+rVV10", "before_relaxation": {"source": "a calculated one from the Alexandria database", "space_group": "C2/m", "cell": {"a": 7.368, "b": 12.747, "c": 7.367, "beta": 109.51}, "sites": [["La", "4i", 0.2398, 0, 0.7587], ["La", "8j", 0.2417, 0.1731, 0.2445], ["P", "2a", 0, 0, 0], ["P", "4g", 0, 0.3341, 0], ["P", "4h", 0, 0.1666, 0.5]]}}, "notes_on_the_results": {"notes": ["Through its 5 P, each La shares edges with 8 La, and corners with 9 La (La–P–La 94 to 180°).", "The relaxed crystal is itself among the listed phases, one from Alexandria.", "The magnetic order is undecided, since a rougher run with opposed spins, which are slight within the atomic spheres, ended near or below parallel spins and wasn't followed up."], "on_the_method": {"known_error": "On compounds with a large volume per atom in our tests, it missed measured formation enthalpies by 0.06 eV per atom and volumes by 1.7% on average. Its competing phases and elements may have used any of our builds. Put on one zero, their energies agreed within 0.13 meV per atom in nine of ten, but about one magnetic run in fifty ended in another state."}}, "run_times": {"relaxation_and_ground_state": ["The learned potential PET-MAD, first guess at the structure, which DFT may not use (11 atoms): 9 s on 4 vCPUs (AMD EPYC).", "r²SCAN+rVV10 single point, 2 runs (11 atoms): 15 s (96 k-points, light settings) and 16 s (3×3×3 k-mesh, spin-polarised) on 4 vCPUs (AMD EPYC).", "r²SCAN+rVV10 single point, 9 runs: from 10 s (11 atoms, 96 k-points, spin-polarised, light settings) to 26 s (11 atoms, 256 k-points, spin-polarised) on 16 vCPUs (AMD EPYC), summing to 2.5 min.", "r²SCAN+rVV10 relaxation, 2 runs (11 atoms, 5×5×5 k-mesh): 16 s (5 steps) and 21 s (spin-polarised, 4 steps) on 16 vCPUs (AMD EPYC).", "r²SCAN+rVV10 single point with band energies (11 atoms, 256 k-points, bands at 241 k-points, spin-polarised): 45 s on 16 vCPUs (AMD EPYC).", "Together these used 65 vCPU-minutes."]}}